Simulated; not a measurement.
{"material": "A free film of polar orthorhombic (Pca2₁) ZrO2 with (001) faces, 6 layers of cations thick, at its crystal's own lattice, with 1 × (O added as a peroxide) on each face of the cell", "series": ["A free film of polar orthorhombic (Pca2₁) ZrO2 with (001) faces, 6 layers of cations thick, at its crystal's own lattice, with both faces ended alike. What changes is the ending.", "A free film of a compound in the phase polar orthorhombic (Pca2₁) with (001) faces, 6 layers of cations thick, at its crystal's own lattice, with 1 × (O added as a peroxide) on each face of the cell. What changes is the compound.", "A free film of ZrO2 with faces that come from the fluorite cube's {100}, 6 layers of cations thick, at its crystal's own lattice, with 1 × (O added as a peroxide) on each face of the cell. What changes is the phase and its face.", "A free film of polar orthorhombic (Pca2₁) ZrO2 with (001) faces, 6 layers of cations thick, at its crystal's own lattice, with n × (O added as a peroxide) on each face of the cell. What changes is the number n."], "method": "Plane-wave PAW DFT in VASP 6.6.1, with static nuclei and a 600 eV cutoff, on a neutral periodic film of Zr12O26 with 14 Å of vacuum and a dipole correction. It was cut from the crystal's r²SCAN+rVV10 structure (indexed on a cell of 5.273, 5.062 and 5.085 Å at 90.0°, 90.0° and 90.0°), with a face of 5.062 × 5.273 Å at 90.0°. Energies are on a 2×2 k-mesh that is shifted off Γ. Levels are on a 2×2 one with Γ, which can miss a band's edge, and so are HSE06's energies, as differences from r²SCAN+rVV10's. One-shot HSE06 is HSE06's energy and levels on r²SCAN+rVV10's orbitals, without self-consistency. There is no vibrational energy, substrate or electrode. The learned potential PET-MAD, with an electrostatic term of ours, relaxed 738 arrangements of a face on 1 cut of the crystal, with the inside held, and then 44 whole films. It also relaxed 1 start made from the forms that like films take at another thickness or strain, in a smaller cell or in a like compound. This film comes from such a start. With steps from PET-MAD, r²SCAN+rVV10 relaxed 5 structures, and this is the lowest. The others ended +0.16, +0.16, +0.25 and +1.36 eV from it. One that only DFT keeps may have little or no barrier against leaving its phase. No larger cell was searched, and no other phase unless this film or a like one fell into it. Every atom was free, with no symmetry. The other functionals' values are single points on that structure and on its crystal's. By our own marks, a film keeps its phase if at most a twentieth of its middle layers' bonds break, as few are new, and as vectors they lie within 0.35 Å of the crystal's on average. A bond that moves by over 1.2 Å counts as broken.", "known_errors": ["We have no measured energy for this sort of ending.", "The crystals' ionisation energies in HSE06, one-shot or self-consistent, against 9 from photoemission on oxides and GaN: 7% off on average (our mark is 10%), and 3 are too large in size; the changes between them are 71% off (mark 50%), and 24 of 27 go the right way. This missed our marks.", "A search with twice the effort, from another seed, found a lower form, by over 0.02 J/m², in 3 of 34 films with an ending or moved ions that keep their phase. The largest gain was 0.09 J/m², or 8% of their mean surface energy.", "The records give the forms so found, but a film with no such start may have missed as much.", "In PBEsol, Quantum ESPRESSO's energies for each area differ from VASP's by 1.1% on average, in 82 of our bare films.", "On average over the 319 of our bare ZrO2 films that had both, one-shot HSE06 differs from self-consistent HSE06 by 0.2% in the energy for each area, +0.05 eV (+0.6%) in the ionisation energy and +0.12 eV (+2.4%) in the gap."], "doubts": ["Some of these results are doubtful; see the notes after them."], "thickness_at_the_crystal's_density_nm": 1.53, "r²SCAN+rVV10_phase": "Of the 42 bonds that its middle has as cut, it has broken 7, and it has made 3 new. As vectors they lie 0.59 Å from the crystal's. The coordination there is 6.5. So it has left its phase, as it was cut. Of the compound's crystals that we calculated, each turned and strained to fit, the nearest to its middle is monoclinic (P2₁/c), with the atoms a root-mean-square 0.13 Å off, and the next is non-polar orthorhombic (Pbcn), at 0.32 Å.", "energies": {"about": "The film's energy over that of its crystal and the gases, for the area of its two faces, so it's their mean. The cell takes up 1 O2, as free molecules at 0 K.", "excess_energy_J_per_m2": {"r²SCAN+rVV10": 1.726, "r²SCAN": 1.499, "PBEsol": 1.351, "LDA": 1.493, "one-shot HSE06": 1.446, "HSE06": 1.437, "spread_as_percent_of_the_main_value": 22}, "the_compound's_usual_phase": "monoclinic (P2₁/c)", "the_film's_energy_over_that_phase's_crystal_and_the_gases_meV_per_cation": {"r²SCAN+rVV10": 513.9, "r²SCAN": 466.2, "PBEsol": 427.5, "LDA": 454.7, "one-shot HSE06": 464.0, "HSE06": 461.8}, "its_own_crystal's_part_of_that_meV_per_cation": {"r²SCAN+rVV10": 34.8, "r²SCAN": 50.0, "PBEsol": 52.3, "LDA": 40.1, "one-shot HSE06": 62.4, "HSE06": 62.7}, "coverage": "3.75 × (O added as a peroxide) per nm²", "energy_of_the_change_from_the_bare_film_eV": {"for": "each (O added as a peroxide)", "r²SCAN+rVV10": 0.006, "r²SCAN": 0.121, "PBEsol": -0.037, "LDA": -0.34, "one-shot HSE06": 0.283, "HSE06": 0.269, "methods_agree_on_the_sign": "no"}}, "r²SCAN+rVV10_stress": {"about": "The film's stress beyond its crystal's, as the mean of its two faces. It's positive where a face would shrink, and x is along the cell's first axis.", "excess_stress_N_per_m": {"xx": -0.06, "yy": 5.71, "xy": -4.75}}, "r²SCAN+rVV10_polarisation": {"the_crystal's_bound_charge_by_formal_charges": "0.91 e on each face of the cell (55 μC/cm²), positive on the bottom"}, "levels_eV": {"the_top's_vacuum_over_the_bottom's": {"r²SCAN+rVV10": 0.0, "r²SCAN": 0.0, "PBEsol": 0.0, "LDA": 0.0, "HSE06": 0.0}, "about_the_edges": "Against the vacuum beside each face. The film's own edges are its last filled and first empty levels, wherever in the film they lie.", "the_film's_own_edges": {"r²SCAN+rVV10": {"top": {"ionisation_energy": 7.01, "electron_affinity": 3.24}, "bottom": {"ionisation_energy": 7.01, "electron_affinity": 3.24}, "gap": 3.77}, "one-shot HSE06": {"top": {"ionisation_energy": 7.9, "electron_affinity": 2.79}, "bottom": {"ionisation_energy": 7.9, "electron_affinity": 2.79}, "gap": 5.12}, "HSE06": {"top": {"ionisation_energy": 7.89, "electron_affinity": 2.87}, "bottom": {"ionisation_energy": 7.89, "electron_affinity": 2.87}, "gap": 5.01}}, "a_triplet's_energy_over_this_state_in_r²SCAN+rVV10": "about 4.0. "}, "r²SCAN+rVV10_structure": {"about": "Coordinations are Hoppe's effective ones, with their weighted bond lengths. An anion's charge is Bader's, with its hydrogens'. A face's anions are those down to 1.2 Å under its outer layer of cations.", "space_group_within_0.05_A": "P-1", "its_cut_leaves_two_like_faces": false, "the_crystal": {"coordination": 6.8, "bond_A": 2.148, "bader_charge_e": 2.68, "anions": ["4 O on 3 cations at 2.12 Å, -1.33 e", "4 O on 4 cations at 2.19 Å, -1.35 e"]}, "layers_of_cations_from_the_top": {"coordination": [5.9, 6.4, 6.5, 6.5, 6.4, 5.9], "bond_A": [2.118, 2.133, 2.135, 2.135, 2.133, 2.118], "bader_charge_e": [2.62, 2.67, 2.67, 2.67, 2.67, 2.62]}, "spacings_between_them_A": [2.645, 2.651, 2.646, 2.651, 2.645], "their_changes_from_the_crystal's_percent": [4.0, 4.3, 4.1, 4.3, 4.0], "each_face's_anions_and_any_foreign_ones_inside": {"top": ["1 O on 2 cations at 2.03 Å, -1.25 e", "1 O on 3 cations at 2.06 Å, -1.28 e", "1 O on 4 cations at 2.25 Å, -1.36 e", "2 O of a peroxide on 2 cations at 2.21 Å, -0.68 e"], "bottom": ["1 O on 2 cations at 2.03 Å, -1.25 e", "1 O on 3 cations at 2.06 Å, -1.28 e", "1 O on 4 cations at 2.25 Å, -1.36 e", "2 O of a peroxide on 2 cations at 2.21 Å, -0.68 e"]}, "cell_A": [[5.062, 0.0, 0.0], [0.0, 5.273, 0.0], [0.0, 0.0, 29.5]], "fractional_positions": {"O": "0.1914 0.1932 0.7626; 0.3996 0.3941 0.7619; 0.8323 0.7927 0.7471; 0.7872 0.2844 0.6999; 0.3801 0.7616 0.6883; 0.3104 0.2456 0.6730; 0.9250 0.6817 0.6556; 0.8412 0.1867 0.6134; 0.4649 0.7485 0.5961; 0.3773 0.2595 0.5842; 0.0038 0.8180 0.5650; 0.9168 0.3186 0.5250; 0.5452 0.7563 0.5054; 0.4548 0.2441 0.4946; 0.0832 0.6818 0.4750; 0.9962 0.1824 0.4350; 0.6227 0.7409 0.4158; 0.5352 0.2519 0.4039; 0.1588 0.8136 0.3866; 0.0750 0.3187 0.3444; 0.6895 0.7548 0.3270; 0.6199 0.2389 0.3117; 0.2128 0.7160 0.3001; 0.1677 0.2077 0.2529; 0.6004 0.6063 0.2381; 0.8086 0.8072 0.2374", "Zr": "0.5438 0.0444 0.7291; 0.0735 0.5303 0.7196; 0.6012 0.4567 0.6402; 0.1594 0.9588 0.6293; 0.6789 0.0446 0.5512; 0.2406 0.5447 0.5385; 0.7594 0.4557 0.4615; 0.3211 0.9558 0.4488; 0.8406 0.0416 0.3707; 0.3988 0.5437 0.3598; 0.9266 0.4700 0.2804; 0.4562 0.9560 0.2709"}}, "notes_on_the_results": {"doubts": ["This film has left the phase that it was cut from, so its values are those of the lowest form that was found, and its energy for each area isn't that phase's surface energy. ", "The bare film leaves this phase, so the energy of the change from it includes that, and is only rough. "]}, "run_times": ["a crystal's r²SCAN+rVV10 relaxation in VASP, with steps from PET-MAD, 10 runs (12 to 24 atoms): 274 to 1,537 s each on 16 vCPUs (AMD EPYC, Intel Xeon).", "a search of the faces with the learned potential PET-MAD, 5 runs (36 to 38 atoms): 276 to 636 s each on 16 vCPUs (AMD EPYC, Intel Xeon).", "a film's r²SCAN+rVV10 relaxation in VASP, with steps from PET-MAD, 19 runs (36 to 38 atoms): 466 to 2,523 s each on 16 vCPUs (AMD EPYC, Intel Xeon).", "relaxations with the learned potential PET-MAD, 3 runs (36 to 38 atoms): 30 to 82 s each on 8 vCPUs (AMD EPYC, Intel Xeon).", "a film's single points in VASP, in r²SCAN+rVV10, r²SCAN, PBEsol and the LDA, with Bader's charges by critic2, 2 runs (36 to 38 atoms): 558 to 580 s each on 16 vCPUs (AMD EPYC, Intel Xeon).", "a film's r²SCAN+rVV10 single point in VASP, as a triplet (38 atoms): 1,001 s on 16 vCPUs (AMD EPYC).", "a film's one-shot HSE06 single point in VASP, after one in r²SCAN+rVV10, 2 runs (36 to 38 atoms): 393 to 423 s each on 16 vCPUs (AMD EPYC).", "a film's HSE06 single point in VASP, after one in r²SCAN+rVV10, 2 runs (36 to 38 atoms): 1,667 to 1,813 s each on 32 vCPUs (AMD EPYC).", "a crystal's single points in VASP, in r²SCAN+rVV10, r²SCAN, PBEsol and the LDA, with Bader's charges by critic2 (12 atoms): 222 s on 8 vCPUs (AMD EPYC).", "a crystal's one-shot HSE06 single point in VASP, after one in r²SCAN+rVV10, 3 runs (12 atoms): 152 to 197 s each on 8 vCPUs (AMD EPYC).", "a crystal's HSE06 single point in VASP, after one in r²SCAN+rVV10 (12 atoms): 718 s on 16 vCPUs (AMD EPYC).", "a crystal's single points in VASP, in r²SCAN+rVV10, r²SCAN, PBEsol and the LDA, with Bader's charges by critic2, 2 runs (12 atoms): 179 to 240 s each on 16 vCPUs (AMD EPYC).", "a crystal's HSE06 single point in VASP, after one in r²SCAN+rVV10, 2 runs (12 atoms): 1,148 to 1,197 s each on 32 vCPUs (AMD EPYC).", "a crystal's r²SCAN+rVV10 relaxation in VASP, with steps from PET-MAD, 2 runs (12 atoms): 330 to 446 s each on 8 vCPUs (Intel Xeon).", "a molecule's r²SCAN+rVV10 relaxation in VASP, with steps from PET-MAD, and its single points in the other functionals (2 atoms): 832 s on 16 vCPUs (AMD EPYC)."]}